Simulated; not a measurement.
{"formula": "Ta(O2)F5", "space_group": "Imm2", "property": "effective masses", "method": {"name": "r²SCAN+rVV10 without spin–orbit coupling or phonons, as the bare bands' conductivity masses, averaged over each edge's carriers at 300 K", "program": "The DFT code and BoltzTraP2 26.3.1", "known_error": "We have no test on magnets or on bands as narrow as its electrons' and holes', whose masses depend strongly on the functional, and whose real carriers often hop as small polarons."}, "notes": ["A carrier's mass is the harmonic mean over directions.", "The distance to the next band is the least at one k-point, among the states within 0.1 eV of the edge.", "The masses are averaged over magnetic domains.", "Spin–orbit coupling on its heavy atoms can change the masses markedly.", "The moments are held in their order, which a real crystal may have lost at 300 K. Another order, even of nearly the same energy, can halve or double a heavy mass.", "Values are capped at 50 mₑ. A heavier mass is only rough, and the interpolation's noise can make it far too light.", "The remaining notes are on the crystal's structure and ground state.", "Where the moments lie on non-metals, the gap in r²SCAN+rVV10 can be far narrower than a hybrid functional's.", "With spin–orbit coupling a gap in r²SCAN+rVV10 is usually too narrow, so it needn't be nearer the real one than the gap without.", "r²SCAN+rVV10 can choose the wrong magnetic order, or give one to a crystal that really has none."], "values": {"electron_mass_mₑ": "over 50", "electron_masses_by_direction_mₑ": {"along a": "over 50", "along c": "over 50", "along b": "over 50"}, "electron_density_of_states_mass_mₑ": 45, "effective_density_of_conduction_states_at_300_K_per_cm3": 7.6e+21, "distance_to_the_next_conduction_band_of_its_spin_eV": 0.01, "hole_mass_mₑ": "over 50", "hole_masses_by_direction_mₑ": {"along a": "over 50", "along c": "over 50", "along b": "over 50"}, "hole_density_of_states_mass_mₑ": "over 50", "distance_to_the_next_valence_band_of_its_spin_eV": 0.0}, "structure": {"cell": {"a": 7.182, "b": 8.109, "c": 4.161}, "sites": [["Ta", "2a", 0, 0, 0], ["O", "2b", 0, 0.5, 0.0854], ["O", "2b", 0, 0.5, 0.7954], ["F", "2a", 0, 0, 0.4587], ["F", "8e", 0.1803, 0.1599, 0.9228]], "relaxed_in": "r²SCAN+rVV10", "starting_structure": "a calculated one from the Alexandria database"}, "ground_state": {"method": "r²SCAN+rVV10", "program": "dft", "energy_above_hull_meV_per_atom": 80, "magnetic_order": "antiferromagnetic"}, "notes_on_the_results": {"notes": ["Electrons: 130 mₑ along a, 150 along c and 240 along b, with a harmonic mean of 160. Their density-of-states mass, with all bands and valleys, is 45.0 mₑ. At the edge's own wavevector, the next band of its spin lies 0.04 eV higher. Among the states within 0.1 eV of the edge, that vertical distance falls to about 0.01 eV.", "Holes: 420 mₑ along a, 880 along c and 890 along b, with a harmonic mean of 650. Their density-of-states mass, with all bands and valleys, is 50 mₑ. At the edge's own wavevector, the next band of its spin lies 0.02 eV lower. Among the states within 0.1 eV of the edge, that vertical distance falls to zero.", "The magnetic cell is twice as large as the crystal's primitive cell. That folds the bands, so the next band can be the same one, brought from another wavevector."]}, "run_times": {"this_property": ["r²SCAN+rVV10 single point with band energies, 4 runs (16 atoms, 180 k-points, spin-polarised): from 32 s (bands at 70 k-points) to 73 s (bands at 302 k-points) on 16 vCPUs, summing to 3.8 min.", "BoltzTraP2, band interpolation and Boltzmann transport (16 atoms, 16 bands, 332 irreducible k-points): 7 s on 4 vCPUs (AMD EPYC).", "Together these used 61 vCPU-minutes."]}}